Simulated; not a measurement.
{"formula": "Pd2Zn", "space_group": "Pnma", "property": "Seebeck coefficient against doping and temperature", "of": {"carriers": "electrons"}, "method": {"name": "Boltzmann equation at a constant relaxation time, on r²SCAN's bands with spin–orbit coupling", "program": "The DFT code and BoltzTraP2 26.3.1", "known_error": "In our tests on six undoped semimetals at 300 K, it had the wrong sign in four, and missed the measured coefficients by 9 to 177 μV/K. In later tests with the DFT code on ScAs and WSi₂, whose bands overlap by over 1 eV, it had the right signs, and missed their small coefficients by up to 7 μV/K. Our only test on a doped crystal whose bands overlap by over 0.1 eV in r²SCAN was Cu₃SbSe₄, which is really a semiconductor, and there it missed measured coefficients by up to 340 μV/K."}, "notes": ["Each mass is that of one parabolic band with as many electrons and the same conductivity or Seebeck coefficient. Those are of the electrons alone, and count the undoped crystal's own among them.", "The values without an axis are for grains of all orientations side by side.", "While one sign of carrier conducts, the coefficient depends on how the relaxation time changes with energy, and not on its length. The second set of values has scattering in proportion to the density of states, which in doped crystals missed measurements by more, nearly always falling short, and sometimes had the wrong sign. Among undoped semimetals it had the measured sign in CoSi, NbP, NbAs, TaAs and ScAs, but on r²SCAN's bands not in Fe₂VAl.", "Doping only moves the Fermi level in the static crystal's bands, which is crude at 10²¹ per cm³. Phonon drag and polarons are left out, and whether the crystal can be so doped or so heated isn't calculated."], "caution": "Some of these results are doubtful; see the notes after them.", "structure": {"cell": {"a": 5.349, "b": 4.151, "c": 7.742}, "sites": [["Pd", "4c", 0.0403, 0.25, 0.2233], ["Pd", "4c", 0.1717, 0.25, 0.5692], ["Zn", "4c", 0.1849, 0.25, 0.9006]], "relaxed_in": "r²SCAN", "starting_structure": "a calculated one from the Materials Project"}, "values": {"seebeck_coefficient_microvolt_per_K": null}, "ground_state": {"method": "r²SCAN", "program": "dft", "energy_above_hull_meV_per_atom": 0, "magnetic_order": "none"}, "notes_on_the_results": {"notes": ["The interpolation misses further points by about 17 meV and puts a band edge 47 meV beyond every calculated level, which is more than our check allows. So the figures are only a guide, and aren't counted as this crystal's values.", "The undoped crystal's own electrons and holes change the coefficient by 10 μV/K or more up to 10²¹ per cm³ at 300 K, up to 10²¹ at 600 K and up to 10²¹ at 900 K, and the second set's often at heavier doping and lower temperature too. Those values hang on the overlap, and on giving electrons and holes the same relaxation time.", "The bands have an overlap of 1.41 eV, against an overlap of 1.37 eV without spin–orbit coupling. A narrow gap or an overlap can change much with the method, and these results with it.", "Within 0.3 eV of their bottom, the conduction bands have minima at a point near k = (0.19, 0.36, 0) (4 valleys), at a point near k = (0.01, 0.5, 0.1) (2 valleys, shared by 2 bands, 0.08 eV higher) and at the zone-boundary point k = (0.5, 0, 0) (one valley, shared by 2 bands, 0.17 eV higher). Here k is in the reciprocal axes of the conventional cell. Valleys with a barrier of under 15 meV between them count as one.", "BoltzTraP2 interpolated the bands from 820 k-points that symmetry leaves distinct, and misses further points in and around the overlap by about 17 meV.", "If the real crystal has a gap, even HSE06 may leave it too narrow or closed, since the structure was relaxed without one, which can move the bonds that set it.", "The undoped values hang on the overlap, and the coefficient above all on the assumption that electrons and holes have the same relaxation time.", "The highest power factor is sought among the dopings of 10¹⁷ to 10²¹ per cm³ that give the coefficient the carriers' own sign, and leave the Fermi level within 0.5 eV of the overlap. At 300, 600 and 900 K it is still rising at one of those limits. At 300, 600 and 900 K its coefficient is under 100 μV/K in size, so the carriers' own conduction of heat would leave a poor thermoelectric.", "The remaining notes are on the crystal's structure and ground state.", "Learned potentials relaxed some other structures of this formula and put them higher, and DFT didn't calculate them, so one may still be lower."]}, "run_times": {"this_property": ["r²SCAN+SOC single point with band energies, 7 runs (12 atoms, 320 k-points): from 36 s (bands at 52 k-points) to 65 s (bands at 129 k-points) on 16 vCPUs (AMD EPYC), summing to 6.4 min.", "BoltzTraP2, band interpolation and Boltzmann transport (12 atoms, 20 bands, 820 irreducible k-points): 28 s on 4 vCPUs (AMD EPYC).", "BoltzTraP2, band interpolation and search for valleys (12 atoms, 20 bands, 820 irreducible k-points): 20 s on 4 vCPUs (AMD EPYC).", "Together these used 1.8 vCPU-hours."]}}